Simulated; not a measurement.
{"formula": "YPt8P2", "space_group": "C2/m", "property": "orbital make-up of the electronic states", "method": {"name": "r²SCAN, with Löwdin's projections of the states", "program": "our DFT code", "known_error": "In our tests on 61 crystals, our DFT code and VASP agreed within 0.05 eV on a centre and 1 point on a share nine times in ten, but another choice of orbitals often changes a share by 10 to 60% of itself, and typically moves a centre by 0.1 eV, or by 0.3 for an early metal's d and 0.7 for a metal's p."}, "notes": ["Our DFT code projects the states on free atoms' orbitals, made orthogonal by Löwdin's method, and our own script averages over energy, so counts and shares are approximate.", "A shell's centre is the mean energy of the middle 80% of its filled states, over all its element's atoms, and its marks are the means around their 10% and 90% points. Its count includes its share of the bonds, so a formally empty shell has one too.", "Energies are from the Fermi level, and states are counted down to −12 eV, or −17 for Y 4d and P 3p. A shell may have gaps between its marks, so its centre is a mean and needn't be a level. Weight in a distant band can pull a mark far out, and the centre too.", "Densities of states are of both spins, and are converged to about 5%, except beside narrow peaks and in dips. Those at the Fermi level are averaged over about 0.1 eV, so beside a steep edge they take in its tail.", "The rest of the states lies in shells that aren't named, such as most elements' outer s, or in no orbital, as between the atoms. Most metals' empty p shells aren't projected on, so their neighbours' counts and shares take in part of that weight.", "The d shell of Y is wide enough to take in part of the neighbours' states, so its weight in the filled states and at the Fermi level can be too high.", "These states are calculated without spin–orbit coupling, which would split Pt 5d."], "structure": {"cell": {"a": 11.89, "b": 4.018, "c": 9.367, "beta": 127.16}, "sites": [["Y", "2a", 0, 0, 0], ["Pt", "4i", 0.0233, 0, 0.3687], ["Pt", "4i", 0.2802, 0, 0.916], ["Pt", "4i", 0.3222, 0, 0.6534], ["Pt", "4i", 0.3338, 0, 0.3473], ["P", "4i", 0.4422, 0, 0.2097]], "relaxed_in": "r²SCAN", "starting_structure": "a calculated one, made by putting other elements into a structure from the Materials Project or the Crystallography Open Database and relaxing it with the learned potential PET-OMat"}, "values": {"filled_shells": {"Y 4d": {"electrons_per_atom": 1.9, "centre_eV": -3.48, "lower_mark_eV": -7.8, "upper_mark_eV": -0.9}, "Pt 5d": {"electrons_per_atom": 8.9, "centre_eV": -3.64, "lower_mark_eV": -6.2, "upper_mark_eV": -1.3}, "P 3p": {"electrons_per_atom": 3.4, "centre_eV": -6.33, "lower_mark_eV": -8.2, "upper_mark_eV": -1.8}}, "states_at_the_fermi_level_per_eV_per_atom": 0.4, "mean_states_per_eV_per_atom_in_ranges_from_the_fermi_level": {"−1.5 to 0 eV": 0.65, "−0.3 to 0 eV": 0.46, "0 to 0.3 eV": 0.35, "0 to 1.5 eV": 0.38}, "shares_at_the_fermi_level_percent": {"Pt 5d": 67, "P 3p": 10, "Y 4d": 6, "the rest": 17}, "states_at_the_fermi_level_per_eV_per_atom_of_its_element": {"Y 4d": 0.27, "Pt 5d": 0.37, "P 3p": 0.22}}, "ground_state": {"method": "r²SCAN", "program": "our DFT code", "energy_above_hull_meV_per_atom": 0, "magnetic_order": "none"}, "notes_on_the_results": {"notes": ["Within 1.5 eV of the Fermi level the density of states, per eV and atom and averaged over about 0.1 eV, is highest (1.32) at the lower end of that range. Within 1.5 eV of the Fermi level it is lowest (0.33) at +0.30 eV."]}, "run_times": {"this_property": ["Our DFT code, r²SCAN single point with density of states (11 atoms, 10×10×10 k-mesh, 18×18×18 k-mesh for the density of states): 2.1 min on 16 vCPUs (AMD EPYC)."]}}